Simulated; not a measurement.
{"material": "amorphous Ta₀.₆Sc₀.₄O₂.₁ on 4H-SiC", "family": "amorphous insulators on GaN and silicon carbide", "design": {"channel": "4H-SiC", "host": "Ta", "guest": "Sc", "share": 0.4, "nitrogen": 0}, "what": "one periodic stack of amorphous Ta₀.₆Sc₀.₄O₂.₁ and 4H-SiC(0001), with two interfaces", "formula": "Sc12Ta18C120H24O75Si120", "method": "Quenched from the melt with the learned potential PET-MAD, and partly relaxed in r²SCAN with the channel's inner planes held. The barriers use this stack's line-up, HSE06 edges for the channel, and dielectric-dependent PBE0 edges for the vibrating glass. The channel is two mirrored halves, whose backs are capped with hydrogen and face each other across a gap.", "check_against_measurements": {"summary": "Barriers for holes were compared with 18 photoemission values from three groups, mostly of simple oxides on GaN. A change of insulator within one group's values was 0.63 eV off, against 1.03 eV for predicting no change, but among the metal oxides alone it was hardly better than predicting no change. Barriers for electrons failed the same check (1.6 eV off, no better than no change), and oxynitrides, the interface's own dipole and the other properties are unchecked.", "properties": {"barrier for holes": {"bar": "missed, with an error in a change of 0.63 eV, where 0.5 was allowed and predicting no change gives 1.03", "least_change_taken_as_resolved": "0.65 eV"}}, "failed": {"barrier for electrons": "an error in a change of 1.63 eV, against a bar of 0.50 and 1.60 for predicting no change"}}, "known_limit": "Against 12 measured cases on GaN and SiC, ten of this method's conduction edges were within about 0.8 eV, as often high as low. MgO's was about 3 eV too low, and that of an oxide of Al and Ti 1.5 eV too high. So a change in the barrier for electrons between insulators was no better than predicting none.", "caveats": ["By our own rule, a cell is partly crystallised if its cations' strongest Bragg peak is over half a perfect crystal's. Glassy ones have 0.15 to 0.4 of it, and some lie between.", "The hybrid's gaps of these glasses can miss those of real films by about 2 eV either way. Silica's is 9.9 eV against a measured 8.9 (Afanas'ev and Stesmans, 2000), and MgO's barriers on GaN are 2.3 eV for holes and 0.1 for electrons, against a measured 1.2 and 2.8 (Supardan and colleagues, 2019)."], "quench_ps": 13.8, "partly_crystallised": false, "strongest_bragg_peak_of_the_cations": 0.279, "barriers_ev": {"electrons": 0.489, "holes": 2.259}, "r2scan_gap_at_one_k_point_ev": 2.351, "largest_force_left_ev_angstrom": 0.082, "structure_from_learned_potential": {"lattice_angstrom": [[9.228, 5.328, 0.0], [-9.228, 5.328, 0.0], [0.0, 0.0, 45.659]], "sites_fractional": [["Si", 0.0034, 0.51, 0.6001], ["Si", 0.1705, 0.8443, 0.602], ["Si", 0.0032, 0.0086, 0.6001], ["Si", 0.1713, 0.3413, 0.6005], ["Si", 0.3362, 0.6741, 0.6023], ["Si", 0.3362, 0.1719, 0.6011], ["Si", 0.5021, 0.5056, 0.5999], ["Si", 0.6694, 0.8412, 0.5999], ["Si", 0.5071, 0.0098, 0.5993], ["Si", 0.6692, 0.3427, 0.6], ["Si", 0.8343, 0.6761, 0.6004], ["Si", 0.8359, 0.1773, 0.5996], ["C", 0.1717, 0.677, 0.5879], ["C", 0.3373, 0.0064, 0.5872], ["C", 0.1701, 0.1726, 0.5867], ["C", 0.3353, 0.5082, 0.5869], ["C", 0.5018, 0.8386, 0.5871], ["C", 0.5002, 0.3371, 0.5864], ["C", 0.6681, 0.6737, 0.5863], ["C", 0.8364, 0.0085, 0.5866], ["C", 0.6709, 0.1756, 0.5856], ["C", 0.8359, 0.5096, 0.5864], ["C", 0.0033, 0.841, 0.587], ["C", 0.0038, 0.3409, 0.5866], ["Si", 0.1678, 0.6688, 0.5458], ["Si", 0.3337, 0.001, 0.5455], ["Si", 0.1674, 0.1676, 0.5453], ["Si", 0.3334, 0.5017, 0.5455], ["Si", 0.4998, 0.8334, 0.5454], ["Si", 0.4996, 0.3334, 0.5452], ["Si", 0.6669, 0.6677, 0.5451], ["Si", 0.8339, 0.0015, 0.5451], ["Si", 0.6675, 0.1683, 0.5448], ["Si", 0.8336, 0.5018, 0.5452], ["Si", 0.0007, 0.8343, 0.5454], ["Si", 0.0005, 0.3344, 0.5452], ["C", 0.1667, 0.5, 0.5314], ["C", 0.3333, 0.8333, 0.5314], ["C", 0.1667, 1.0, 0.5314], ["C", 0.3333, 0.3333, 0.5314], ["C", 0.5, 0.6667, 0.5314], ["C", 0.5, 0.1667, 0.5314], ["C", 0.6667, 0.5, 0.5314], ["C", 0.8333, 0.8333, 0.5314], ["C", 0.6667, 1.0, 0.5314], ["C", 0.8333, 0.3333, 0.5314], ["C", 0.0, 0.6667, 0.5314], ["C", 0.0, 0.1667, 0.5314], ["Si", 0.1667, 0.5, 0.4899], ["Si", 0.3333, 0.8333, 0.4899], ["Si", 0.1667, 1.0, 0.4899], ["Si", 0.3333, 0.3333, 0.4899], ["Si", 0.5, 0.6667, 0.4899], ["Si", 0.5, 0.1667, 0.4899], ["Si", 0.6667, 0.5, 0.4899], ["Si", 0.8333, 0.8333, 0.4899], ["Si", 0.6667, 1.0, 0.4899], ["Si", 0.8333, 0.3333, 0.4899], ["Si", 0.0, 0.6667, 0.4899], ["Si", 0.0, 0.1667, 0.4899], ["C", 0.1667, 0.6667, 0.4761], ["C", 0.3333, 0.0, 0.4761], ["C", 0.1667, 0.1667, 0.4761], ["C", 0.3333, 0.5, 0.4761], ["C", 0.5, 0.8333, 0.4761], ["C", 0.5, 0.3333, 0.4761], ["C", 0.6667, 0.6667, 0.4761], ["C", 0.8333, 0.0, 0.4761], ["C", 0.6667, 0.1667, 0.4761], ["C", 0.8333, 0.5, 0.4761], ["C", 0.0, 0.8333, 0.4761], ["C", 0.0, 0.3333, 0.4761], ["Si", 0.1667, 0.6667, 0.4347], ["Si", 0.3333, 0.0, 0.4347], ["Si", 0.1667, 0.1667, 0.4347], ["Si", 0.3333, 0.5, 0.4347], ["Si", 0.5, 0.8333, 0.4347], ["Si", 0.5, 0.3333, 0.4347], ["Si", 0.6667, 0.6667, 0.4347], ["Si", 0.8333, 0.0, 0.4347], ["Si", 0.6667, 0.1667, 0.4347], ["Si", 0.8333, 0.5, 0.4347], ["Si", 0.0, 0.8333, 0.4347], ["Si", 0.0, 0.3333, 0.4347], ["C", 1.0, 0.5, 0.4211], ["C", 0.1667, 0.8333, 0.4211], ["C", 0.0, 0.0, 0.4211], ["C", 0.1667, 0.3333, 0.4211], ["C", 0.3333, 0.6667, 0.4211], ["C", 0.3333, 0.1667, 0.4211], ["C", 0.5, 0.5, 0.4211], ["C", 0.6667, 0.8333, 0.4211], ["C", 0.5, 1.0, 0.4211], ["C", 0.6667, 0.3333, 0.4211], ["C", 0.8333, 0.6667, 0.4211], ["C", 0.8333, 0.1667, 0.4211], ["Si", 1.0, 0.5, 0.3796], ["Si", 0.1667, 0.8333, 0.3796], ["Si", 0.0, 0.0, 0.3796], ["Si", 0.1667, 0.3333, 0.3796], ["Si", 0.3333, 0.6667, 0.3796], ["Si", 0.3333, 0.1667, 0.3796], ["Si", 0.5, 0.5, 0.3796], ["Si", 0.6667, 0.8333, 0.3796], ["Si", 0.5, 1.0, 0.3796], ["Si", 0.6667, 0.3333, 0.3796], ["Si", 0.8333, 0.6667, 0.3796], ["Si", 0.8333, 0.1667, 0.3796], ["C", 0.1667, 0.6667, 0.3658], ["C", 0.3333, 0.0, 0.3658], ["C", 0.1667, 0.1667, 0.3658], ["C", 0.3333, 0.5, 0.3658], ["C", 0.5, 0.8333, 0.3658], ["C", 0.5, 0.3333, 0.3658], ["C", 0.6667, 0.6667, 0.3658], ["C", 0.8333, 0.0, 0.3658], ["C", 0.6667, 0.1667, 0.3658], ["C", 0.8333, 0.5, 0.3658], ["C", 0.0, 0.8333, 0.3658], ["C", 0.0, 0.3333, 0.3658], ["H", 0.1667, 0.6667, 0.3424], ["H", 0.3333, 0.0, 0.3424], ["H", 0.1667, 0.1667, 0.3424], ["H", 0.3333, 0.5, 0.3424], ["H", 0.5, 0.8333, 0.3424], ["H", 0.5, 0.3333, 0.3424], ["H", 0.6667, 0.6667, 0.3424], ["H", 0.8333, 0.0, 0.3424], ["H", 0.6667, 0.1667, 0.3424], ["H", 0.8333, 0.5, 0.3424], ["H", 0.0, 0.8333, 0.3424], ["H", 0.0, 0.3333, 0.3424], ["Si", 0.0015, 0.4999, 0.9991], ["Si", 0.1649, 0.8303, 0.9979], ["Si", 0.9988, 0.0004, 0.9992], ["Si", 0.1624, 0.331, 0.0006], ["Si", 0.331, 0.6659, 0.0], ["Si", 0.3314, 0.1625, 0.9987], ["Si", 0.4948, 0.4967, 0.0017], ["Si", 0.664, 0.8328, 0.0007], ["Si", 0.4965, 0.9927, 0.9987], ["Si", 0.6644, 0.3299, 0.0002], ["Si", 0.8314, 0.6658, 0.9999], ["Si", 0.8327, 0.1657, 0.0006], ["C", 0.1651, 0.6664, 0.0134], ["C", 0.3305, 0.9959, 0.0127], ["C", 0.1653, 0.1651, 0.0133], ["C", 0.3297, 0.4984, 0.0137], ["C", 0.4977, 0.8294, 0.0145], ["C", 0.4977, 0.3303, 0.0136], ["C", 0.6646, 0.6649, 0.0137], ["C", 0.8328, 0.998, 0.014], ["C", 0.6632, 0.1635, 0.013], ["C", 0.8329, 0.4987, 0.0128], ["C", 0.9991, 0.8325, 0.0122], ["C", 0.9983, 0.3339, 0.0141], ["Si", 0.1666, 0.6672, 0.0549], ["Si", 0.3327, 0.9989, 0.0544], ["Si", 0.1663, 0.1662, 0.0549], ["Si", 0.3326, 0.4999, 0.0553], ["Si", 0.4995, 0.8328, 0.0553], ["Si", 0.4994, 0.3323, 0.0551], ["Si", 0.6666, 0.6666, 0.0553], ["Si", 0.8335, 0.9997, 0.0552], ["Si", 0.6656, 0.1659, 0.0547], ["Si", 0.8335, 0.4998, 0.0548], ["Si", 0.0002, 0.8334, 0.0546], ["Si", 0.9998, 0.3338, 0.0552], ["C", 0.1667, 0.5, 0.0688], ["C", 0.3333, 0.8333, 0.0688], ["C", 0.1667, 1.0, 0.0688], ["C", 0.3333, 0.3333, 0.0688], ["C", 0.5, 0.6667, 0.0688], ["C", 0.5, 0.1667, 0.0688], ["C", 0.6667, 0.5, 0.0688], ["C", 0.8333, 0.8333, 0.0688], ["C", 0.6667, 1.0, 0.0688], ["C", 0.8333, 0.3333, 0.0688], ["C", 0.0, 0.6667, 0.0688], ["C", 0.0, 0.1667, 0.0688], ["Si", 0.1667, 0.5, 0.1103], ["Si", 0.3333, 0.8333, 0.1103], ["Si", 0.1667, 1.0, 0.1103], ["Si", 0.3333, 0.3333, 0.1103], ["Si", 0.5, 0.6667, 0.1103], ["Si", 0.5, 0.1667, 0.1103], ["Si", 0.6667, 0.5, 0.1103], ["Si", 0.8333, 0.8333, 0.1103], ["Si", 0.6667, 1.0, 0.1103], ["Si", 0.8333, 0.3333, 0.1103], ["Si", 0.0, 0.6667, 0.1103], ["Si", 0.0, 0.1667, 0.1103], ["C", 0.1667, 0.6667, 0.1241], ["C", 0.3333, 0.0, 0.1241], ["C", 0.1667, 0.1667, 0.1241], ["C", 0.3333, 0.5, 0.1241], ["C", 0.5, 0.8333, 0.1241], ["C", 0.5, 0.3333, 0.1241], ["C", 0.6667, 0.6667, 0.1241], ["C", 0.8333, 0.0, 0.1241], ["C", 0.6667, 0.1667, 0.1241], ["C", 0.8333, 0.5, 0.1241], ["C", 0.0, 0.8333, 0.1241], ["C", 0.0, 0.3333, 0.1241], ["Si", 0.1667, 0.6667, 0.1654], ["Si", 0.3333, 0.0, 0.1654], ["Si", 0.1667, 0.1667, 0.1654], ["Si", 0.3333, 0.5, 0.1654], ["Si", 0.5, 0.8333, 0.1654], ["Si", 0.5, 0.3333, 0.1654], ["Si", 0.6667, 0.6667, 0.1654], ["Si", 0.8333, 0.0, 0.1654], ["Si", 0.6667, 0.1667, 0.1654], ["Si", 0.8333, 0.5, 0.1654], ["Si", 0.0, 0.8333, 0.1654], ["Si", 0.0, 0.3333, 0.1654], ["C", 1.0, 0.5, 0.1791], ["C", 0.1667, 0.8333, 0.1791], ["C", 0.0, 0.0, 0.1791], ["C", 0.1667, 0.3333, 0.1791], ["C", 0.3333, 0.6667, 0.1791], ["C", 0.3333, 0.1667, 0.1791], ["C", 0.5, 0.5, 0.1791], ["C", 0.6667, 0.8333, 0.1791], ["C", 0.5, 1.0, 0.1791], ["C", 0.6667, 0.3333, 0.1791], ["C", 0.8333, 0.6667, 0.1791], ["C", 0.8333, 0.1667, 0.1791], ["Si", 1.0, 0.5, 0.2206], ["Si", 0.1667, 0.8333, 0.2206], ["Si", 0.0, 0.0, 0.2206], ["Si", 0.1667, 0.3333, 0.2206], ["Si", 0.3333, 0.6667, 0.2206], ["Si", 0.3333, 0.1667, 0.2206], ["Si", 0.5, 0.5, 0.2206], ["Si", 0.6667, 0.8333, 0.2206], ["Si", 0.5, 1.0, 0.2206], ["Si", 0.6667, 0.3333, 0.2206], ["Si", 0.8333, 0.6667, 0.2206], ["Si", 0.8333, 0.1667, 0.2206], ["C", 0.1667, 0.6667, 0.2344], ["C", 0.3333, 0.0, 0.2344], ["C", 0.1667, 0.1667, 0.2344], ["C", 0.3333, 0.5, 0.2344], ["C", 0.5, 0.8333, 0.2344], ["C", 0.5, 0.3333, 0.2344], ["C", 0.6667, 0.6667, 0.2344], ["C", 0.8333, 0.0, 0.2344], ["C", 0.6667, 0.1667, 0.2344], ["C", 0.8333, 0.5, 0.2344], ["C", 0.0, 0.8333, 0.2344], ["C", 0.0, 0.3333, 0.2344], ["H", 0.1667, 0.6667, 0.2578], ["H", 0.3333, 0.0, 0.2578], ["H", 0.1667, 0.1667, 0.2578], ["H", 0.3333, 0.5, 0.2578], ["H", 0.5, 0.8333, 0.2578], ["H", 0.5, 0.3333, 0.2578], ["H", 0.6667, 0.6667, 0.2578], ["H", 0.8333, 0.0, 0.2578], ["H", 0.6667, 0.1667, 0.2578], ["H", 0.8333, 0.5, 0.2578], ["H", 0.0, 0.8333, 0.2578], ["H", 0.0, 0.3333, 0.2578], ["O", 0.5253, 0.6827, 0.916], ["O", 0.7064, 0.036, 0.7418], ["O", 0.8339, 0.1869, 0.6366], ["O", 0.0823, 0.5953, 0.757], ["O", 0.9905, 0.3527, 0.6875], ["O", 0.058, 0.5872, 0.8266], ["O", 0.3247, 0.7956, 0.9151], ["O", 0.1807, 0.1807, 0.681], ["O", 0.6875, 0.5455, 0.7418], ["O", 0.6554, 0.7513, 0.75], ["O", 0.0345, 0.6243, 0.9015], ["Ta", 0.3558, 0.6882, 0.6811], ["O", 0.3743, 0.5233, 0.686], ["O", 0.1035, 0.8951, 0.8379], ["O", 0.3271, 0.1656, 0.6377], ["Ta", 0.2115, 0.3161, 0.7606], ["Ta", 0.9702, 0.8824, 0.8714], ["O", 0.8224, 0.0186, 0.6792], ["Ta", 0.6517, 0.4964, 0.9458], ["O", 0.667, 0.6929, 0.8084], ["O", 0.9983, 0.002, 0.9625], ["Sc", 0.6708, 0.3652, 0.7205], ["O", 0.1847, 0.1934, 0.8275], ["O", 0.765, 0.098, 0.8388], ["Ta", 0.5404, 0.8665, 0.7515], ["Sc", 0.1283, 0.5609, 0.867], ["O", 0.6438, 0.9826, 0.9169], ["Sc", 0.8785, 0.2024, 0.7581], ["O", 0.9423, 0.8592, 0.7808], ["Sc", 0.7568, 0.0334, 0.8802], ["Ta", 0.6605, 0.0471, 0.6659], ["O", 0.023, 0.1541, 0.7821], ["Sc", 0.8417, 0.3921, 0.6603], ["O", 0.8722, 0.5123, 0.6982], ["O", 0.6763, 0.3492, 0.6351], ["Ta", 0.1075, 0.3167, 0.9249], ["O", 0.3245, 0.152, 0.9634], ["Ta", 0.9713, 0.5149, 0.7915], ["Ta", 0.1444, 0.6609, 0.9339], ["O", 0.5305, 0.4112, 0.6977], ["Ta", 0.3315, 0.0554, 0.7434], ["O", 0.0025, 0.513, 0.6352], ["O", 0.4956, 0.4939, 0.9651], ["Sc", 0.02, 0.2052, 0.6643], ["O", 0.5, 0.5001, 0.6349], ["O", 0.3883, 0.9106, 0.7463], ["Ta", 0.1786, 0.0069, 0.6678], ["Sc", 0.3809, 0.3583, 0.6637], ["O", 0.8202, 0.5529, 0.7907], ["O", 0.8427, 0.1654, 0.9657], ["Ta", 0.5432, 0.5787, 0.7197], ["O", 0.9179, 0.9766, 0.834], ["O", 0.5046, 0.8872, 0.6842], ["O", 0.9207, 0.2079, 0.9109], ["O", 0.5314, 0.0237, 0.6347], ["O", 0.3267, 0.6696, 0.9639], ["O", 0.4905, 0.9653, 0.9641], ["Ta", 0.0978, 0.0071, 0.808], ["O", 0.1763, 0.3375, 0.6362], ["O", 0.4415, 0.7023, 0.7231], ["O", 0.1809, 0.6478, 0.6974], ["O", 0.6318, 0.8286, 0.8637], ["O", 0.0013, 0.013, 0.6367], ["O", 0.8292, 0.7024, 0.6362], ["O", 0.2451, 0.0159, 0.7827], ["Ta", 0.288, 0.4226, 0.8383], ["O", 0.8161, 0.6561, 0.9631], ["O", 0.2656, 0.4273, 0.7968], ["O", 0.1081, 0.9109, 0.8996], ["O", 0.153, 0.8181, 0.961], ["Sc", 0.5998, 0.6307, 0.8795], ["O", 0.5459, 0.8657, 0.7913], ["O", 0.6807, 0.205, 0.6864], ["O", 0.1755, 0.8725, 0.6379], ["Sc", 0.969, 0.1962, 0.8256], ["Sc", 0.8265, 0.0124, 0.9404], ["O", 0.0912, 0.3534, 0.8554], ["O", 0.6777, 0.7145, 0.6898], ["O", 0.6358, 0.4922, 0.907], ["O", 0.1552, 0.3328, 0.9649], ["O", 0.2263, 0.1676, 0.7426], ["Ta", 0.4903, 0.8167, 0.9352], ["O", 0.0814, 0.3489, 0.739], ["O", 0.3127, 0.6025, 0.8492], ["O", 0.1825, 0.5066, 0.9112], ["Ta", 0.8168, 0.833, 0.6635], ["O", 0.9125, 0.3171, 0.7967], ["O", 0.5109, 0.2092, 0.7449], ["Ta", 0.764, 0.6909, 0.7764], ["O", 0.663, 0.3427, 0.9635], ["O", 0.6814, 0.8582, 0.636], ["Sc", 0.1699, 0.036, 0.935], ["O", 0.2835, 0.0083, 0.7011], ["O", 0.3398, 0.6823, 0.6391], ["Sc", 0.6813, 0.8817, 0.824], ["O", 0.8179, 0.7018, 0.8701], ["O", 0.4555, 0.4548, 0.8558], ["O", 0.1919, 0.2139, 0.9126], ["O", 0.6624, 0.8392, 0.9645], ["O", 0.3927, 0.4559, 0.7463], ["O", 0.9926, 0.8797, 0.6838], ["Ta", 0.0139, 0.4873, 0.7179], ["O", 0.8859, 0.9628, 0.8976], ["O", 0.0183, 0.5149, 0.963], ["O", 0.8408, 0.3586, 0.7429]]}, "structure_after_r2scan": {"lattice_angstrom": [[9.228, 5.328, 0.0], [-9.228, 5.328, 0.0], [0.0, 0.0, 45.659]], "sites_fractional": [["Si", 0.0022, 0.5062, 0.6004], ["Si", 0.1694, 0.8405, 0.6015], ["Si", 0.0023, 0.0051, 0.5999], ["Si", 0.1705, 0.3379, 0.6004], ["Si", 0.3349, 0.6704, 0.602], ["Si", 0.3352, 0.1684, 0.6006], ["Si", 0.5014, 0.5029, 0.5999], ["Si", 0.6684, 0.8382, 0.5998], ["Si", 0.5058, 0.0063, 0.5993], ["Si", 0.6681, 0.3394, 0.6002], ["Si", 0.8335, 0.673, 0.6], ["Si", 0.8349, 0.1738, 0.5995], ["C", 0.1701, 0.6734, 0.5879], ["C", 0.3366, 0.0034, 0.587], ["C", 0.1692, 0.1698, 0.5866], ["C", 0.3347, 0.5052, 0.5869], ["C", 0.5008, 0.8358, 0.5871], ["C", 0.4998, 0.3349, 0.5864], ["C", 0.6672, 0.6712, 0.5863], ["C", 0.8354, 0.0055, 0.5867], ["C", 0.6697, 0.1727, 0.5857], ["C", 0.8352, 0.5067, 0.5865], ["C", 0.0024, 0.8381, 0.5868], ["C", 0.003, 0.338, 0.5867], ["Si", 0.1675, 0.668, 0.5458], ["Si", 0.3338, 0.0005, 0.5453], ["Si", 0.1672, 0.1671, 0.5452], ["Si", 0.3333, 0.501, 0.5454], ["Si", 0.4996, 0.8329, 0.5453], ["Si", 0.4996, 0.333, 0.5452], ["Si", 0.6665, 0.6672, 0.5451], ["Si", 0.8338, 0.001, 0.5451], ["Si", 0.6673, 0.1679, 0.5448], ["Si", 0.8335, 0.5013, 0.5453], ["Si", 0.0006, 0.8339, 0.5453], ["Si", 0.0004, 0.3339, 0.5453], ["C", 0.1667, 0.5, 0.5314], ["C", 0.3333, 0.8333, 0.5314], ["C", 0.1667, 1.0, 0.5314], ["C", 0.3333, 0.3333, 0.5314], ["C", 0.5, 0.6667, 0.5314], ["C", 0.5, 0.1667, 0.5314], ["C", 0.6667, 0.5, 0.5314], ["C", 0.8333, 0.8333, 0.5314], ["C", 0.6667, 1.0, 0.5314], ["C", 0.8333, 0.3333, 0.5314], ["C", 0.0, 0.6667, 0.5314], ["C", 0.0, 0.1667, 0.5314], ["Si", 0.1667, 0.5, 0.4899], ["Si", 0.3333, 0.8333, 0.4899], ["Si", 0.1667, 1.0, 0.4899], ["Si", 0.3333, 0.3333, 0.4899], ["Si", 0.5, 0.6667, 0.4899], ["Si", 0.5, 0.1667, 0.4899], ["Si", 0.6667, 0.5, 0.4899], ["Si", 0.8333, 0.8333, 0.4899], ["Si", 0.6667, 1.0, 0.4899], ["Si", 0.8333, 0.3333, 0.4899], ["Si", 0.0, 0.6667, 0.4899], ["Si", 0.0, 0.1667, 0.4899], ["C", 0.1667, 0.6667, 0.4761], ["C", 0.3333, 0.0, 0.4761], ["C", 0.1667, 0.1667, 0.4761], ["C", 0.3333, 0.5, 0.4761], ["C", 0.5, 0.8333, 0.4761], ["C", 0.5, 0.3333, 0.4761], ["C", 0.6667, 0.6667, 0.4761], ["C", 0.8333, 0.0, 0.4761], ["C", 0.6667, 0.1667, 0.4761], ["C", 0.8333, 0.5, 0.4761], ["C", 0.0, 0.8333, 0.4761], ["C", 0.0, 0.3333, 0.4761], ["Si", 0.1667, 0.6667, 0.4347], ["Si", 0.3333, 0.0, 0.4347], ["Si", 0.1667, 0.1667, 0.4347], ["Si", 0.3333, 0.5, 0.4347], ["Si", 0.5, 0.8333, 0.4347], ["Si", 0.5, 0.3333, 0.4347], ["Si", 0.6667, 0.6667, 0.4347], ["Si", 0.8333, 0.0, 0.4347], ["Si", 0.6667, 0.1667, 0.4347], ["Si", 0.8333, 0.5, 0.4347], ["Si", 0.0, 0.8333, 0.4347], ["Si", 0.0, 0.3333, 0.4347], ["C", 1.0, 0.5, 0.4211], ["C", 0.1667, 0.8333, 0.4211], ["C", 0.0, 0.0, 0.4211], ["C", 0.1667, 0.3333, 0.4211], ["C", 0.3333, 0.6667, 0.4211], ["C", 0.3333, 0.1667, 0.4211], ["C", 0.5, 0.5, 0.4211], ["C", 0.6667, 0.8333, 0.4211], ["C", 0.5, 1.0, 0.4211], ["C", 0.6667, 0.3333, 0.4211], ["C", 0.8333, 0.6667, 0.4211], ["C", 0.8333, 0.1667, 0.4211], ["Si", 1.0, 0.5, 0.3796], ["Si", 0.1667, 0.8333, 0.3796], ["Si", 0.0, 0.0, 0.3796], ["Si", 0.1667, 0.3333, 0.3796], ["Si", 0.3333, 0.6667, 0.3796], ["Si", 0.3333, 0.1667, 0.3796], ["Si", 0.5, 0.5, 0.3796], ["Si", 0.6667, 0.8333, 0.3796], ["Si", 0.5, 1.0, 0.3796], ["Si", 0.6667, 0.3333, 0.3796], ["Si", 0.8333, 0.6667, 0.3796], ["Si", 0.8333, 0.1667, 0.3796], ["C", 0.1667, 0.6667, 0.3658], ["C", 0.3333, 0.0, 0.3658], ["C", 0.1667, 0.1667, 0.3658], ["C", 0.3333, 0.5, 0.3658], ["C", 0.5, 0.8333, 0.3658], ["C", 0.5, 0.3333, 0.3658], ["C", 0.6667, 0.6667, 0.3658], ["C", 0.8333, 0.0, 0.3658], ["C", 0.6667, 0.1667, 0.3658], ["C", 0.8333, 0.5, 0.3658], ["C", 0.0, 0.8333, 0.3658], ["C", 0.0, 0.3333, 0.3658], ["H", 0.1667, 0.6667, 0.3424], ["H", 0.3333, 0.0, 0.3424], ["H", 0.1667, 0.1667, 0.3424], ["H", 0.3333, 0.5, 0.3424], ["H", 0.5, 0.8333, 0.3424], ["H", 0.5, 0.3333, 0.3424], ["H", 0.6667, 0.6667, 0.3424], ["H", 0.8333, 0.0, 0.3424], ["H", 0.6667, 0.1667, 0.3424], ["H", 0.8333, 0.5, 0.3424], ["H", 0.0, 0.8333, 0.3424], ["H", 0.0, 0.3333, 0.3424], ["Si", 0.0013, 0.498, 0.9991], ["Si", 0.1647, 0.8283, 0.998], ["Si", 0.9989, 0.9984, 0.9993], ["Si", 0.1624, 0.3289, 0.0008], ["Si", 0.3306, 0.6634, 0.0003], ["Si", 0.3309, 0.1606, 0.999], ["Si", 0.4947, 0.4947, 0.0018], ["Si", 0.6636, 0.8307, 0.001], ["Si", 0.4963, 0.9907, 0.9987], ["Si", 0.6638, 0.3276, 0.0005], ["Si", 0.8305, 0.6635, 1.0], ["Si", 0.8325, 0.1641, 0.0004], ["C", 0.165, 0.6647, 0.0134], ["C", 0.3307, 0.9943, 0.0127], ["C", 0.1651, 0.1635, 0.0134], ["C", 0.3296, 0.4965, 0.0138], ["C", 0.4973, 0.8277, 0.0145], ["C", 0.4972, 0.3285, 0.0139], ["C", 0.6644, 0.6634, 0.0138], ["C", 0.8325, 0.9965, 0.0139], ["C", 0.6631, 0.1615, 0.013], ["C", 0.8328, 0.4971, 0.0129], ["C", 0.9988, 0.8306, 0.0122], ["C", 0.9981, 0.3321, 0.014], ["Si", 0.1666, 0.6668, 0.0549], ["Si", 0.3326, 0.9985, 0.0544], ["Si", 0.1662, 0.1658, 0.0549], ["Si", 0.3326, 0.4995, 0.0553], ["Si", 0.4993, 0.8323, 0.0553], ["Si", 0.4991, 0.3318, 0.0551], ["Si", 0.6664, 0.6663, 0.0553], ["Si", 0.8335, 0.9994, 0.0551], ["Si", 0.6655, 0.1655, 0.0547], ["Si", 0.8336, 0.4995, 0.0548], ["Si", 0.0, 0.8329, 0.0545], ["Si", 0.9996, 0.3334, 0.0551], ["C", 0.1667, 0.5, 0.0688], ["C", 0.3333, 0.8333, 0.0688], ["C", 0.1667, 1.0, 0.0688], ["C", 0.3333, 0.3333, 0.0688], ["C", 0.5, 0.6667, 0.0688], ["C", 0.5, 0.1667, 0.0688], ["C", 0.6667, 0.5, 0.0688], ["C", 0.8333, 0.8333, 0.0688], ["C", 0.6667, 1.0, 0.0688], ["C", 0.8333, 0.3333, 0.0688], ["C", 0.0, 0.6667, 0.0688], ["C", 0.0, 0.1667, 0.0688], ["Si", 0.1667, 0.5, 0.1103], ["Si", 0.3333, 0.8333, 0.1103], ["Si", 0.1667, 1.0, 0.1103], ["Si", 0.3333, 0.3333, 0.1103], ["Si", 0.5, 0.6667, 0.1103], ["Si", 0.5, 0.1667, 0.1103], ["Si", 0.6667, 0.5, 0.1103], ["Si", 0.8333, 0.8333, 0.1103], ["Si", 0.6667, 1.0, 0.1103], ["Si", 0.8333, 0.3333, 0.1103], ["Si", 0.0, 0.6667, 0.1103], ["Si", 0.0, 0.1667, 0.1103], ["C", 0.1667, 0.6667, 0.1241], ["C", 0.3333, 0.0, 0.1241], ["C", 0.1667, 0.1667, 0.1241], ["C", 0.3333, 0.5, 0.1241], ["C", 0.5, 0.8333, 0.1241], ["C", 0.5, 0.3333, 0.1241], ["C", 0.6667, 0.6667, 0.1241], ["C", 0.8333, 0.0, 0.1241], ["C", 0.6667, 0.1667, 0.1241], ["C", 0.8333, 0.5, 0.1241], ["C", 0.0, 0.8333, 0.1241], ["C", 0.0, 0.3333, 0.1241], ["Si", 0.1667, 0.6667, 0.1654], ["Si", 0.3333, 0.0, 0.1654], ["Si", 0.1667, 0.1667, 0.1654], ["Si", 0.3333, 0.5, 0.1654], ["Si", 0.5, 0.8333, 0.1654], ["Si", 0.5, 0.3333, 0.1654], ["Si", 0.6667, 0.6667, 0.1654], ["Si", 0.8333, 0.0, 0.1654], ["Si", 0.6667, 0.1667, 0.1654], ["Si", 0.8333, 0.5, 0.1654], ["Si", 0.0, 0.8333, 0.1654], ["Si", 0.0, 0.3333, 0.1654], ["C", 1.0, 0.5, 0.1791], ["C", 0.1667, 0.8333, 0.1791], ["C", 0.0, 0.0, 0.1791], ["C", 0.1667, 0.3333, 0.1791], ["C", 0.3333, 0.6667, 0.1791], ["C", 0.3333, 0.1667, 0.1791], ["C", 0.5, 0.5, 0.1791], ["C", 0.6667, 0.8333, 0.1791], ["C", 0.5, 1.0, 0.1791], ["C", 0.6667, 0.3333, 0.1791], ["C", 0.8333, 0.6667, 0.1791], ["C", 0.8333, 0.1667, 0.1791], ["Si", 1.0, 0.5, 0.2206], ["Si", 0.1667, 0.8333, 0.2206], ["Si", 0.0, 0.0, 0.2206], ["Si", 0.1667, 0.3333, 0.2206], ["Si", 0.3333, 0.6667, 0.2206], ["Si", 0.3333, 0.1667, 0.2206], ["Si", 0.5, 0.5, 0.2206], ["Si", 0.6667, 0.8333, 0.2206], ["Si", 0.5, 1.0, 0.2206], ["Si", 0.6667, 0.3333, 0.2206], ["Si", 0.8333, 0.6667, 0.2206], ["Si", 0.8333, 0.1667, 0.2206], ["C", 0.1667, 0.6667, 0.2344], ["C", 0.3333, 0.0, 0.2344], ["C", 0.1667, 0.1667, 0.2344], ["C", 0.3333, 0.5, 0.2344], ["C", 0.5, 0.8333, 0.2344], ["C", 0.5, 0.3333, 0.2344], ["C", 0.6667, 0.6667, 0.2344], ["C", 0.8333, 0.0, 0.2344], ["C", 0.6667, 0.1667, 0.2344], ["C", 0.8333, 0.5, 0.2344], ["C", 0.0, 0.8333, 0.2344], ["C", 0.0, 0.3333, 0.2344], ["H", 0.1667, 0.6667, 0.2578], ["H", 0.3333, 0.0, 0.2578], ["H", 0.1667, 0.1667, 0.2578], ["H", 0.3333, 0.5, 0.2578], ["H", 0.5, 0.8333, 0.2578], ["H", 0.5, 0.3333, 0.2578], ["H", 0.6667, 0.6667, 0.2578], ["H", 0.8333, 0.0, 0.2578], ["H", 0.6667, 0.1667, 0.2578], ["H", 0.8333, 0.5, 0.2578], ["H", 0.0, 0.8333, 0.2578], ["H", 0.0, 0.3333, 0.2578], ["O", 0.5256, 0.676, 0.9163], ["O", 0.7012, 0.0193, 0.7427], ["O", 0.8325, 0.1799, 0.6367], ["O", 0.0783, 0.579, 0.7574], ["O", 0.9889, 0.3397, 0.6879], ["O", 0.0508, 0.5648, 0.826], ["O", 0.3256, 0.7903, 0.9153], ["O", 0.1807, 0.1724, 0.6808], ["O", 0.6809, 0.5269, 0.7418], ["O", 0.6497, 0.7325, 0.7509], ["O", 0.0352, 0.615, 0.9011], ["Ta", 0.3524, 0.6756, 0.6806], ["O", 0.3732, 0.5124, 0.6858], ["O", 0.1011, 0.8806, 0.8384], ["O", 0.3259, 0.1592, 0.6373], ["Ta", 0.2094, 0.2988, 0.7605], ["Ta", 0.9678, 0.8695, 0.8718], ["O", 0.8221, 0.0093, 0.6793], ["Ta", 0.6501, 0.4903, 0.9459], ["O", 0.6633, 0.6735, 0.8092], ["O", 0.9989, 0.9993, 0.9625], ["Sc", 0.666, 0.3483, 0.7203], ["O", 0.1813, 0.1756, 0.828], ["O", 0.7637, 0.0814, 0.8383], ["Ta", 0.5358, 0.8489, 0.7519], ["Sc", 0.123, 0.5429, 0.8665], ["O", 0.6428, 0.9745, 0.917], ["Sc", 0.8764, 0.1857, 0.758], ["O", 0.9373, 0.8373, 0.7814], ["Sc", 0.7531, 0.0216, 0.8801], ["Ta", 0.6581, 0.034, 0.6653], ["O", 0.0213, 0.1349, 0.782], ["Sc", 0.839, 0.3798, 0.6599], ["O", 0.8681, 0.4968, 0.6986], ["O", 0.6745, 0.3436, 0.6354], ["Ta", 0.1078, 0.309, 0.9252], ["O", 0.3233, 0.1489, 0.9638], ["Ta", 0.9628, 0.4934, 0.7908], ["Ta", 0.1449, 0.6567, 0.9338], ["O", 0.5297, 0.3981, 0.6971], ["Ta", 0.3278, 0.0381, 0.7428], ["O", 0.9998, 0.5053, 0.6355], ["O", 0.4961, 0.4906, 0.9654], ["Sc", 0.0198, 0.1958, 0.6637], ["O", 0.5001, 0.4969, 0.6349], ["O", 0.3838, 0.8935, 0.7466], ["Ta", 0.1777, 0.9988, 0.6673], ["Sc", 0.3815, 0.3504, 0.6628], ["O", 0.8089, 0.5275, 0.7908], ["O", 0.8423, 0.1618, 0.9654], ["Ta", 0.5413, 0.5652, 0.7194], ["O", 0.9147, 0.9593, 0.834], ["O", 0.5034, 0.874, 0.6841], ["O", 0.9213, 0.1971, 0.911], ["O", 0.5289, 0.0167, 0.6348], ["O", 0.3268, 0.6647, 0.9639], ["O", 0.4902, 0.961, 0.964], ["Ta", 0.0946, 0.9892, 0.8078], ["O", 0.1751, 0.3319, 0.6362], ["O", 0.4408, 0.6892, 0.7228], ["O", 0.1783, 0.6345, 0.6978], ["O", 0.6301, 0.8154, 0.8637], ["O", 0.0003, 0.0071, 0.6367], ["O", 0.8282, 0.6971, 0.6359], ["O", 0.241, 0.9987, 0.7825], ["Ta", 0.2863, 0.4048, 0.8384], ["O", 0.8132, 0.6517, 0.9632], ["O", 0.2686, 0.4088, 0.7969], ["O", 0.105, 0.9001, 0.9003], ["O", 0.1534, 0.8156, 0.9609], ["Sc", 0.5972, 0.6179, 0.88], ["O", 0.5376, 0.8424, 0.7916], ["O", 0.6784, 0.1906, 0.6865], ["O", 0.1737, 0.8653, 0.6375], ["Sc", 0.9678, 0.1798, 0.8254], ["Sc", 0.8266, 0.0078, 0.9407], ["O", 0.0895, 0.3355, 0.8559], ["O", 0.6786, 0.7026, 0.6899], ["O", 0.633, 0.4804, 0.9071], ["O", 0.156, 0.3296, 0.9651], ["O", 0.2231, 0.1504, 0.7423], ["Ta", 0.4903, 0.8101, 0.9359], ["O", 0.0786, 0.3334, 0.7395], ["O", 0.3078, 0.5842, 0.8489], ["O", 0.182, 0.4983, 0.9111], ["Ta", 0.8161, 0.825, 0.6635], ["O", 0.9102, 0.2973, 0.7966], ["O", 0.5067, 0.1919, 0.7449], ["Ta", 0.7581, 0.67, 0.7769], ["O", 0.6608, 0.3377, 0.9639], ["O", 0.6802, 0.8541, 0.6362], ["Sc", 0.1708, 0.0275, 0.9358], ["O", 0.2828, 0.9965, 0.7004], ["O", 0.3368, 0.6742, 0.6388], ["Sc", 0.6784, 0.8654, 0.8239], ["O", 0.8167, 0.6885, 0.8708], ["O", 0.454, 0.4399, 0.8561], ["O", 0.1926, 0.2064, 0.913], ["O", 0.6613, 0.8354, 0.9648], ["O", 0.3871, 0.4396, 0.7452], ["O", 0.992, 0.8714, 0.6836], ["Ta", 0.011, 0.473, 0.718], ["O", 0.8813, 0.9506, 0.8972], ["O", 0.0184, 0.5128, 0.963], ["O", 0.8386, 0.3433, 0.7436]]}, "definitions": "The barrier for holes is the channel's valence edge less the insulator's, and that for electrons is the insulator's conduction edge less the channel's. By our own rule, the glass's valence edge passes over one filled level for every 20 anions, which in oxides usually puts it 0.2 to 0.7 eV under the highest, and with nitrogen can put it further. Its conduction edge passes over up to as many empty levels that are spread over fewer than ten atoms.", "run_times": ["r²SCAN and HSE06 on the channel's crystal (8 atoms): 8 s on 16 vCPUs (Intel Xeon).", "melt, quench and vibrations of the glass with PET-MAD, 6 runs (99 atoms): 2,067 to 2,148 s each on 4 vCPUs (AMD EPYC).", "r²SCAN relaxation of the glass in the DFT code, 6 runs (99 atoms): 135 to 538 s each on 16 vCPUs (AMD EPYC, Intel Xeon).", "levels of the glass in the DFT code, once with HSE06 and twice with dielectric-dependent PBE0, 6 runs (99 atoms): 218 to 419 s each on 16 vCPUs (AMD EPYC).", "melt and quench of the insulator on the channel with PET-MAD, 10 runs (273 atoms): 641 to 1,778 s each on 16 vCPUs (AMD EPYC, Intel Xeon).", "r²SCAN relaxation of the stack in the DFT code, 10 runs (369 atoms): 207 to 399 s each on 16 vCPUs (AMD EPYC, Intel Xeon)."]}